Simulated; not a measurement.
{"formula": "Hf7ZrO16", "space_group": "I-4m2", "property": "Seebeck coefficient against doping and temperature", "of": {"carriers": "electrons"}, "method": {"name": "Boltzmann equation at a constant relaxation time, on HSE06's bands with spin–orbit coupling, as our own script fitted them to its levels and r²SCAN's", "program": "The DFT code and BoltzTraP2 26.3.1"}, "notes": ["BoltzTraP2 interpolated the bands from 145 k-points that symmetry leaves distinct, and misses further points near the edges by about 4 meV.", "Each mass is that of one parabolic band with as many electrons and the same conductivity or Seebeck coefficient.", "The values without an axis are for grains of all orientations side by side.", "While one sign of carrier conducts, the coefficient depends on how the relaxation time changes with energy, and not on its length. The second set of values has scattering in proportion to the density of states, which in doped crystals missed measurements by more, nearly always falling short, and sometimes had the wrong sign.", "The highest power factor is sought among the dopings of 10¹⁷ to 10²¹ per cm³ that give the coefficient the carriers' own sign, and leave the Fermi level within 0.5 eV of the gap.", "Doping only moves the Fermi level in the static crystal's bands, which is crude at 10²¹ per cm³. Phonon drag and polarons are left out, and whether the crystal can be so doped or so heated isn't calculated.", "The remaining notes are on the crystal's structure and ground state.", "The gap in r²SCAN is typically 20 to 30% too narrow, by our tests."], "caution": "Some of these results are doubtful; see the notes after them.", "structure": {"cell": {"a": 7.16, "c": 10.412}, "sites": [["Hf", "2a", 0, 0, 0], ["Hf", "4f", 0, 0.5, 0.0005], ["Hf", "8h", 0.2501, 0.7501, 0.25], ["Zr", "2b", 0, 0, 0.5], ["O", "8i", 0.2484, 0, 0.152], ["O", "8i", 0.2504, 0, 0.9021], ["O", "8i", 0.2503, 0, 0.6521], ["O", "8i", 0.2515, 0, 0.4013]], "relaxed_in": "r²SCAN", "starting_structure": "an ordered model of a disordered alloy, made by putting other elements into a structure from the Materials Project or the Crystallography Open Database and relaxing it with the learned potential PET-OMat"}, "values": {"net_doping_per_cm3": [1e+18, 1e+19, 1e+20, 1e+21], "seebeck_coefficient_microvolt_per_K": {"300 K": [-575, -378, -192, -70], "600 K": [-680, -482, -288, -119], "900 K": [-735, -537, -340, -155]}, "seebeck_coefficient_with_scattering_by_density_of_states_microvolt_per_K": {"300 K": [-508, -311, -130, -8], "600 K": [-603, -405, -211, -46], "900 K": [-662, -464, -268, -85]}, "seebeck_coefficient_by_axis_microvolt_per_K": {"a": {"300 K": [-577, -380, -195, -74], "600 K": [-684, -486, -292, -122], "900 K": [-738, -540, -343, -156]}, "c": {"300 K": [-564, -367, -179, -47], "600 K": [-659, -461, -267, -105], "900 K": [-723, -525, -328, -150]}}, "conductivity_over_relaxation_time_1e18_per_ohm_m_s": {"300 K": [0.022, 0.22, 2.1, 15], "600 K": [0.017, 0.17, 1.6, 12], "900 K": [0.012, 0.12, 1.2, 9.6]}, "conductivity_over_relaxation_time_by_axis_1e18_per_ohm_m_s": {"a": {"300 K": [0.027, 0.27, 2.6, 19], "600 K": [0.021, 0.21, 2.0, 16], "900 K": [0.015, 0.15, 1.5, 12]}, "c": {"300 K": [0.014, 0.13, 1.3, 6.7], "600 K": [0.0088, 0.087, 0.83, 5.5], "900 K": [0.0058, 0.058, 0.56, 4.3]}}, "fermi_level_above_the_conduction_band_bottom_eV": {"300 K": [-0.11, -0.05, 0.02, 0.15], "600 K": [-0.28, -0.16, -0.04, 0.12], "900 K": [-0.49, -0.31, -0.13, 0.07]}, "conductivity_mass_in_electron_masses": {"300 K": [1.3, 1.3, 1.3, 1.9], "600 K": [1.7, 1.7, 1.8, 2.3], "900 K": [2.3, 2.3, 2.4, 2.9]}, "seebeck_mass_in_electron_masses": {"300 K": [1.9, 1.9, 1.9, 2.4], "600 K": [2.1, 2.1, 2.1, 2.2], "900 K": [2.2, 2.2, 2.2, 2.1]}, "highest_power_factor_over_relaxation_time_1e10_W_per_m_K2_s": {"300 K": 8.6, "600 K": 19, "900 K": 24}, "doping_at_that_power_factor_per_cm3": {"300 K": 3e+20, "600 K": 5e+20, "900 K": 7e+20}, "seebeck_coefficient_at_that_power_factor_microvolt_per_K": {"300 K": -129, "600 K": -162, "900 K": -181}, "gap_of_these_bands_eV": 6.23}, "ground_state": {"method": "r²SCAN", "program": "dft", "energy_above_hull_meV_per_atom": 45, "magnetic_order": "none"}, "notes_on_the_results": {"notes": ["The bands are r²SCAN's, corrected by a fit to HSE06's own levels at 35 k-points. Near the edges the fit misses a point that is left out of it by about 4 meV, on average.", "The bands have a gap of 6.23 eV, against a gap of 5.10 eV in r²SCAN with spin–orbit coupling.", "Within 0.3 eV of their bottom, the conduction bands have minima at Γ (one valley, shared by 2 bands)."], "on_the_method": {"known_error": "In our only tests with gaps over 1 eV in r²SCAN, on three oxides and TiCoSb, whose gaps reach 2.2 eV, it fell short of all 14 measured coefficients, typically by a third."}}, "run_times": {"this_property": ["r²SCAN+SOC single point with band energies, 7 runs (24 atoms, 75 k-points): from 37 s (bands at 5 k-points) to 76 s (bands at 38 k-points) on 16 vCPUs (AMD EPYC), summing to 6.7 min.", "Gaussian-process model of a hybrid's correction to the bands, 3 runs: 1 to 3 s each on 4 vCPUs (AMD EPYC), summing to 6 s.", "HSE06+SOC single point with band energies, 5 runs (24 atoms, 16 k-points, bands at 6 k-points, light settings): 2.4 to 3.4 min each on 32 vCPUs (AMD EPYC), summing to 15 min.", "BoltzTraP2, band interpolation and Boltzmann transport (24 atoms, 52 bands, 145 irreducible k-points): 9 s on 4 vCPUs (AMD EPYC).", "BoltzTraP2, band interpolation and search for valleys (24 atoms, 52 bands, 145 irreducible k-points): 3 s on 4 vCPUs (AMD EPYC).", "Together these used 9.9 vCPU-hours."]}}